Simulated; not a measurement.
{"formula": "Cu7Cd4As", "space_group": "Pnnm", "property": "Bader charges", "method": {"name": "r²SCAN, with Bader's analysis of the density", "program": "our DFT code", "known_error": "In our tests on over 100 crystals, our DFT code's and VASP's mean charges of an element differed by 0.01 e in the median, and by about 0.3 e at most, in perchlorates, where our DFT code's match a calculation with all the electrons."}, "notes": ["Sites are numbered by element in the order of the structure's list, and are given only where an element's atoms differ by 0.05 e or more.", "A Bader charge is not an oxidation state: in a salt it's usually smaller, and in an alloy it also counts how the atoms share the space.", "Our own script averages the atoms' charges, and gives any maximum of the density on a bond between two like atoms of a non-metal or metalloid to those atoms.", "Electrons between the atoms, as in an electride, count as an atom's unless the density has a maximum there."], "values": {"mean_charges_e": {"Cu": -0.09, "Cd": 0.3, "As": -0.61}, "charges_of_unlike_sites_e": {"Cu1": -0.13, "Cu2": -0.07, "Cu3": -0.08}, "mean_basin_volumes_Å3": {"Cu": 12.9, "Cd": 17.2, "As": 18.4}}, "structure": {"cell": {"a": 7.125, "b": 9.851, "c": 5.063}, "sites": [["Cu", "2a", 0, 0, 0], ["Cu", "4g", 0.0182, 0.2505, 0], ["Cu", "8h", 0.239, 0.6221, 0.2552], ["Cd", "4g", 0.3414, 0.8685, 0], ["Cd", "4g", 0.406, 0.3661, 0], ["As", "2c", 0, 0.5, 0]], "relaxed_in": "r²SCAN", "starting_structure": "a measured one from the Crystallography Open Database"}, "ground_state": {"method": "r²SCAN", "program": "our DFT code", "energy_above_hull_meV_per_atom": 22, "magnetic_order": "none"}, "run_times": {"this_property": ["Our DFT code, r²SCAN single point with Bader charges (24 atoms, 240 k-points): 1.8 min on 16 vCPUs (Intel Xeon)."]}}